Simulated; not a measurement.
{"formula": "C4H10N10O8P2Zn3", "space_group": "C2/c", "property": "refractive index and optical absorption", "method": {"name": "r²SCAN+rVV10 by independent particles, moved to HSE06's gap, without excitons, local fields, phonons or spin–orbit coupling", "program": "dft", "known_error": "In our tests on 54 crystals with direct gaps over 1.2 eV, it missed the refractive index measured below the gap by 3% on average, while Abbe numbers were about a quarter too high, and absorption near the edge was often only half the measured."}, "notes": ["Local fields, which are strong in a molecule or a molecular ion, would lower the index most along its bonds, and can halve the birefringence, though they hardly changed a carbonate's.", "The remaining notes are on the crystal's structure and ground state.", "The gap in r²SCAN+rVV10 is typically 20 to 30% too narrow, by our tests."], "values": {"refractive_index_at_long_wavelengths": 1.69, "electronic_permittivity": 2.85, "refractive_index_at_589_nm": 1.71, "refractive_index_at_589_nm_by_polarisation": {"at 49° from a": 1.66, "along b": 1.71, "at 25° from c": 1.77}, "birefringence_at_long_wavelengths": 0.104, "birefringence_at_589_nm": 0.111, "abbe_number": 48, "onset_of_direct_absorption_at_1_per_μm_eV": 5.89, "onset_above_band_gap_eV": 0.36, "onset_of_direct_absorption_at_10_per_μm_eV": 5.96, "direct_absorption_at_589_nm_per_μm": 0, "efficiency_of_an_ideal_solar_cell_0.5_μm_thick_by_direct_absorption_percent": 0.0}, "structure": {"cell": {"a": 18.844, "b": 5.127, "c": 16.147, "beta": 114.19}, "sites": [["Zn", "4e", 0, 0.225, 0.25], ["Zn", "8f", 0.1819, 0.4331, 0.0342], ["C", "8f", 0.0746, 0.3584, 0.1273], ["C", "8f", 0.1473, 0.3108, 0.6852], ["P", "8f", 0.1462, 0.0724, 0.4166], ["O", "8f", 0.0669, 0.0207, 0.8423], ["O", "8f", 0.1426, 0.3687, 0.4248], ["O", "8f", 0.1597, 0.0606, 0.0081], ["O", "8f", 0.2099, 0.0107, 0.8854], ["N", "8f", 0.0403, 0.1584, 0.0716], ["N", "8f", 0.0583, 0.4298, 0.1963], ["N", "8f", 0.1053, 0.3568, 0.7328], ["N", "8f", 0.1294, 0.4877, 0.6177], ["N", "8f", 0.202, 0.8742, 0.2037], ["H", "8f", 0.008, 0.0386, 0.0924], ["H", "8f", 0.0734, 0.0735, 0.0425], ["H", "8f", 0.0978, 0.2455, 0.7819], ["H", "8f", 0.2076, -0.001, 0.7542], ["H", "8f", 0.2131, 0.0627, 0.6506]], "relaxed_in": "r²SCAN+rVV10", "starting_structure": "a measured one from the Crystallography Open Database"}, "ground_state": {"method": "r²SCAN+rVV10", "program": "dft", "energy_above_hull_meV_per_atom": 44, "magnetic_order": "none"}, "notes_on_the_results": {"notes": ["Every transition is moved up by 1.12 eV, which makes the least direct gap 5.53 eV, as in HSE06. That is also its band gap.", "The transition across r²SCAN+rVV10's least direct gap, at Γ, is forbidden or nearly so: its Kane energy 2|p|²/m is under 0.01 eV. The first transition at that point whose mean Kane energy is 1 eV or more lies 0.40 eV higher.", "Direct absorption that is under 1 per μm, but can still matter in a thick piece, begins at the least direct gap of 5.53 eV.", "Some polarisation reaches 1 per μm at 5.87 eV, and at 6.00 eV all of them do, a spread of 0.14 eV. The first polarisation lies at 31° from a and the last at 57° from c, 89° apart.", "Up to 13 eV, the mean ε₂, smoothed by 0.1 eV, has peaks of 2.3 at 6.1 eV, 2.7 at 7.7 eV and 2.0 at 9.9 eV.", "The onsets share the error of HSE06's gap. In our tests on crystals other than halides to which it gave 4 to 6 eV, HSE06 missed 14 measured band gaps by 0.4 eV on average, nearly always too narrow, and 28 edges of absorption by as much, either way."]}, "run_times": {"this_property": ["HSE06 single point with band energies (74 atoms, 12 k-points, bands at 4 k-points): 48 s on 32 vCPUs (AMD EPYC).", "r²SCAN+rVV10 single point with independent-particle optics (74 atoms, 36 k-points, 345 bands, k·p interpolation between the k-points): 68 s on 16 vCPUs (AMD EPYC).", "r²SCAN+rVV10 single point with independent-particle optics (74 atoms, 36 k-points, 1 k-point for the optics, 110 empty bands): 46 s on 16 vCPUs (AMD EPYC).", "Together these used 56 vCPU-minutes."]}}